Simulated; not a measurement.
{"formula": "CoNiCuGa", "space_group": "F-43m", "property": "magnetic moments under pressure", "method": {"name": "r²SCAN, from cells of slightly less and more volume with the shape and atoms relaxed, at 0 K", "program": "dft", "known_error": "In our tests of r²SCAN on three strongly magnetic metals, the net moment's fall with pressure was within 12% of the measured one in two of them, but three times too small in YFe₂, and in 29 crystals whose d ln m/d ln V was 1 or more, another meta-GGA found no magnetic order in half, and typically differed by a factor of two in the rest."}, "notes": ["The remaining notes are on the crystal's structure and ground state.", "r²SCAN puts the magnetic metals Cr, Fe and Co too low in energy beside many of their compounds, so one that has been made can seem unstable, most of all where that element is among its competing phases.", "r²SCAN can give a metal moments that are too large, or that the real one lacks, and can choose the wrong order."], "values": {"log_moment_slope_with_log_volume": 1.37, "hydrostatic_bulk_modulus_GPa": 167}, "structure": {"cell": {"a": 5.698}, "sites": [["Co", "4a", 0, 0, 0], ["Ni", "4b", 0.5, 0.5, 0.5], ["Cu", "4c", 0.25, 0.25, 0.25], ["Ga", "4d", 0.75, 0.75, 0.75]], "relaxed_in": "r²SCAN", "starting_structure": "a calculated one from the Alexandria database"}, "ground_state": {"method": "r²SCAN", "program": "dft", "energy_above_hull_meV_per_atom": 86, "magnetic_order": "antiferromagnetic"}, "notes_on_the_results": {"notes": ["With 2% less and more volume (steps of 0.02 in ln V), and the shape and atoms relaxed, in the same magnetic order, the pressure changes by +3.48 and −3.18 GPa, which is a bulk modulus of 167 GPa.", "The integral of the spin density's size, which is 0.45 μB per atom, changes by −2.86% when squeezed and by +2.62% when stretched, so d ln m/d ln V is 1.37."]}, "run_times": {"this_property": ["r²SCAN relaxation in a fixed cell, 5 runs (8 atoms, 864 k-points, spin-polarised): from 10 s to 44 s (both of those: 1 step) on 16 vCPUs, summing to 1.9 min."]}}